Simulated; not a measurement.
{"formula": "BaPt2GeBi", "space_group": "P2_1/m", "property": "electric field gradients and quadrupole couplings", "method": {"name": "r²SCAN", "program": "dft", "known_error": "These runs use's own PAW data, which differ from the ground state's."}, "notes": ["Spin–orbit coupling is left out, which can move the gradients at and beside Pt and Bi. In our tests it moved some heavy elements' by next to nothing, and Bi's in Bi₂Se₃ by over half."], "caution": "Some of these results are doubtful; see the notes after them.", "structure": {"cell": {"a": 4.819, "b": 4.69, "c": 10.396, "beta": 90.82}, "sites": [["Ba", "2e", 0.2393, 0.25, 0.2668], ["Pt", "2e", 0.248, 0.25, 0.8381], ["Pt", "2e", 0.6979, 0.25, 0.4942], ["Ge", "2e", 0.219, 0.25, 0.5998], ["Bi", "2e", 0.7473, 0.25, 0.999]], "relaxed_in": "r²SCAN", "starting_structure": "a calculated one from the Open Quantum Materials Database"}, "values": {"sites": {"Ba": {"Vzz_1e21_V_per_m2": 3.44, "asymmetry": 0.58, "isotope": "137Ba", "quadrupole_coupling_size_MHz": 19.6, "highest_NQR_line_MHz": 10.3}, "Pt1": {"Vzz_1e21_V_per_m2": -13.2, "asymmetry": 0.27}, "Pt2": {"Vzz_1e21_V_per_m2": 30.1, "asymmetry": 0.29}, "Ge": {"Vzz_1e21_V_per_m2": 7.02, "asymmetry": 0.96, "isotope": "73Ge", "quadrupole_coupling_size_MHz": 33.3, "highest_NQR_line_MHz": 5.11}, "Bi": {"Vzz_1e21_V_per_m2": -41.5, "asymmetry": 0.28, "Vzz_axis": "at 54° to its shortest bond (to Pt)", "isotope": "209Bi", "quadrupole_coupling_size_MHz": 423, "highest_NQR_line_MHz": 70.1}}}, "ground_state": {"method": "r²SCAN", "program": "dft", "energy_above_hull_meV_per_atom": 24, "magnetic_order": "none"}, "notes_on_the_results": {"notes": ["The gradients are for atoms at rest. Vzz is the tensor's principal value of largest size. A coupling is the size of eQVzz/h, for the isotope's tabulated quadrupole moment Q (Stone, IAEA, INDC(NDS)-0833, 2021, and for Bi arXiv:2503.19488). A site's number counts its element's sites in the structure's order.", "By Löwdin's projections in the DFT code, Bi's p orbital along the axis of Vzz holds 1.19 electrons, and the two across it 1.01 each on average. These counts move charge from anions to cations, so they compare only between sites with like neighbours, and to about 0.03 electron. In our tests an imbalance of under 0.2 electron followed the gradient poorly.", "The gradient at Pt1 and Pt2 is what is left of large parts that cancel.", "At Ba, Pt1, Pt2 and Ge, a coarser mesh of k-points may change the gradient by up to a quarter, or by 0.04 × 10²¹ V/m² where it is small.", "We haven't compared a gradient at Pt1 and Pt2 with measurement, so the known error doesn't cover it.", "Where the asymmetry is near 1, Vzz's sign and axis say little."]}, "run_times": {"this_property": ["r²SCAN single point with electric field gradients (10 atoms, 1,690 k-points): 70 s on 16 vCPUs (Intel Xeon).", "r²SCAN single point with electric field gradients on a coarser k-mesh as a check (10 atoms, 756 k-points): 2.8 min on 4 vCPUs (Intel Xeon).", "r²SCAN single point (10 atoms, 360 k-points): 19 s on 16 vCPUs (AMD EPYC).", "Together these used 35 vCPU-minutes."]}}